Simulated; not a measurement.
{"property": "cleavage", "host": "CoPt", "host_structure": "L1₀", "plane": "(0 0 1)", "series": ["The cleavage of L1₀ CoPt", "The cleavage of L1₀ crystals on (0 0 1)"], "definition": "The work of separation is the energy to part the crystal at a cut, per unit area, and so is the sum of the two new faces' energies. The rigid one moves the two sides apart with no atom relaxed, and the traction is its slope with the opening. The cut is the one with the lowest relaxed work that was found in the plane's own cell, and the lowest work also counts any wider cell that was searched. Griffith's toughness is the stress intensity at which a sharp mode-I crack on this plane releases the lowest work, by anisotropic elasticity in plane strain. It is given as a range over the directions of the crack's front. It leaves out lattice trapping and plastic flow, so a ductile metal's real toughness is far higher. The z axis is the plane's normal, so a slab's upper face is (0 0 1).", "method": "PBEsol in VASP 6.6.1 (a patched build), on 10 atoms that are 18.3 Å thick, in a cell of 2.66 × 2.66 Å, with about 12.5 Å of vacuum once they're apart. The learned potential PET-OMat ranked 1 cut of the plane's own cell, and searched the lowest for other forms, in 58 relaxations from shakes and bursts of heat. PBEsol then relaxed the starts that are listed, and every value and structure here is DFT's. No atom was added or removed, and a reconstruction of a longer period would be missed. Proposed forms in which a layer peels off were left out, since in a metastable crystal they begin another phase. So were clean faces on which the search's heat or hard shakes had put an atom on another element's site, or sunk one metal below another, which takes diffusion. The slab's middle, with 2 of its atoms, was held as in the crystal. The rest was relaxed on 121 k-points, and the energy is on 324 k-points, with Methfessel–Paxton smearing of 0.2 eV and, where its faces differ, a dipole correction. A relaxation had that only if the slab has a gap and its two vacuum levels differ by over 1 eV. The closed cell has the same points in the plane, and its cut was opened by lengthening its third vector, with fewer points along that as it opens, which can move the curve's tail by up to 3% of the work. All values are from plane waves to 600 eV and the PAW datasets Co_sv_GW and Pt_sv_GW. Stresses were corrected for the basis's Pulay stress. The runs had collinear spin, from a ferromagnetic start. r²SCAN, RPBE and r²SCAN+rVV10 repeated the key energies, and the traction at PBEsol's peak, as single points on its structures, strained to their own lattices, but for r²SCAN+rVV10, which is on r²SCAN's. The other functionals had the starting moments of PBEsol's magnetic states, and tried no others. Bader's charges are from critic2. Neighbours are listed out to 3.20 Å, or to 1.22 times the nearest one's distance if that is more, and gaps are those on the k-mesh. There is no spin–orbit coupling, zero-point motion or temperature.", "known_errors": "The main method missed its check against published measurements, most of them taken from abstracts or at second hand: Griffith's toughness was off by 64% (1.3 MPa√m) at the median of 12 measured planes of metallic crystals, and too low in 9, as plastic flow adds to the real one, and the order was right in 60% of the pairs whose measurements differ by over 30%. The plane of lowest toughness was one that is seen to cleave most readily in 36 of 47 crystals. In a sample of planes, a finer k-mesh or a thicker slab moved the work by under 1%, but by 3% where a face reconstructs deeply. Single points in a second code, our DFT code, on the same structures gave most works within 2%, and all within about 4%. With dispersion a slab still attracts its images: twice the vacuum raised such functionals' works by up to 0.013 J/m², which is 3% of a layered crystal's. A harder search of the wider cells was then added wherever a wider form competes, except in metallic elements, but such a plane may have a still lower one. The traction is that of the cut of the lowest rigid work, and on the learned potential another cut's peak is over 10% lower in 4% of planes. r²SCAN overstates ferromagnetic metals' moments, so PBEsol is the main method here.", "doubts": ["Some of these results are doubtful; see the notes after them."], "rigid_work_of_separation_J_per_m2": {"PBEsol": 5.34, "r2SCAN": 4.42, "RPBE": 3.99, "r2SCAN+rVV10": 5.16}, "relaxed_work_of_separation_J_per_m2": {"PBEsol": 5.23, "r2SCAN": 4.34, "RPBE": 3.89, "r2SCAN+rVV10": 5.07}, "agreement_on_the_lowest_work": "The methods span 1.34 J/m², or 29% of their mean size.", "peak_traction_GPa": {"PBEsol": 35.9, "r2SCAN": 32.7, "RPBE": 28.2, "r2SCAN+rVV10": 34.9}, "agreement_on_the_traction": "The methods span 7.7 GPa, or 23% of their mean size.", "opening_at_the_peak_PBEsol_ang": 0.6, "Griffith_toughness_PBEsol_MPa_sqrt_m": [1.3, 1.33], "stiffness_along_the_normal_PBEsol_GPa": 352, "cut": {"bonds_broken_in_the_cell": "4 Co–Pt of 2.63 Å", "outermost_atoms": "1 Co on the upper face and 1 Pt on the lower", "gap_between_its_atomic_planes_ang": 1.83, "bonds_broken_per_nm2": 56.6, "rigid_work_per_broken_bond_PBEsol_eV": 0.59}, "perfect_crystal_PBEsol": {"space_group": "P4/mmm (123)", "conventional_cell_to_which_the_indices_refer": {"a_ang": 3.76, "c_ang": 3.666}, "atoms": [{"element": "Pt", "neighbours_ang": "8 Co at 2.626, 4 Pt at 2.659", "bader_charge_e": -0.46, "moment_muB": 0.42}, {"element": "Co", "neighbours_ang": "8 Pt at 2.626, 4 Co at 2.659", "bader_charge_e": 0.46, "moment_muB": 1.85}]}, "rigid_opening_PBEsol": {"columns": ["opening_ang", "energy_J_per_m2", "traction_GPa", "largest_moment_muB"], "rows": ["0 | 0.0 | -0.03 | 1.85", "0.15 | 0.149 | 18.4 | 1.9", "0.3 | 0.51 | 29.2 | 1.94", "0.45 | 0.993 | 34.4 | 1.96", "0.6 | 1.524 | 35.9 | 1.98", "0.8 | 2.231 | 34.1 | 1.99", "1.05 | 3.025 | 29.0 | 2.0", "1.4 | 3.889 | 20.4 | 2.01", "1.9 | 4.65 | 10.8 | 2.01", "2.6 | 5.126 | 3.49 | 2.0", "3.6 | 5.305 | 0.63 | 1.99", "apart | 5.343 | – | 1.99"]}, "starts_on_the_coarser_mesh_PBEsol": [{"start": "the rigid cut", "work_J_per_m2": 5.23, "ended": "as the one given"}, {"start": "a shake of the best", "work_J_per_m2": 5.23}], "relaxed_slab_PBEsol": {"work_function_eV": {"upper_face": 4.78, "lower_face": 5.48}, "moment_muB_per_cell": 11.3, "outermost_atoms_of_the_upper_face": [{"element": "Co", "depth_ang": 0.0, "moved_outwards_ang": -0.05, "moved_sideways_ang": 0.0, "neighbours_ang": "4 Pt at 2.578, 4 Co at 2.659", "bader_charge_e": 0.26, "moment_muB": 1.97}, {"element": "Pt", "depth_ang": 1.76, "moved_outwards_ang": 0.01, "moved_sideways_ang": 0.0, "neighbours_ang": "4 Co at 2.578, 4 Co at 2.643, 4 Pt at 2.659", "bader_charge_e": -0.48, "moment_muB": 0.41}], "outermost_atoms_of_the_lower_face": [{"element": "Pt", "depth_ang": 0.0, "moved_outwards_ang": -0.07, "moved_sideways_ang": 0.0, "neighbours_ang": "4 Co at 2.560, 4 Pt at 2.659", "bader_charge_e": -0.3, "moment_muB": 0.43}, {"element": "Co", "depth_ang": 1.74, "moved_outwards_ang": 0.02, "moved_sideways_ang": 0.0, "neighbours_ang": "4 Pt at 2.560, 4 Pt at 2.646, 4 Co at 2.659", "bader_charge_e": 0.52, "moment_muB": 1.94}], "structure": {"cell_ang": [[2.659, 0.0, 0.0], [0.0, 2.659, 0.0], [0.0, 0.0, 29.0]], "atoms_ang": ["Pt -1.329 -1.329 6.322", "Co 0.000 0.000 8.059", "Pt -1.329 -1.329 9.920", "Co 0.000 0.000 11.749", "Pt -1.329 -1.329 13.583", "Co 0.000 0.000 15.416", "Pt -1.329 -1.329 17.251", "Co 0.000 0.000 19.072", "Pt -1.329 -1.329 20.930", "Co 0.000 0.000 22.694"]}}, "notes_on_the_results": {"doubts": ["PBEsol gave no result in the wider cells, so a reconstruction may have been missed. Our computing time ended before its runs did."]}, "run_times": ["PBEsol relaxation of the crystal, in VASP (2 atoms): 292 s on 16 vCPUs (AMD EPYC).", "a search of cuts and their faces on the learned potential PET-OMat (10 atoms): 76 s on 16 vCPUs (Intel Xeon).", "PBEsol relaxation of a slab, in VASP, 5 runs (10 to 20 atoms): 2,502 to 11,611 s each on 16 vCPUs (AMD EPYC, Intel Xeon).", "PBEsol relaxation of a slab, from a shake, in VASP (10 atoms): 7,023 s on 16 vCPUs (AMD EPYC).", "PBEsol single point of the closed cell, in VASP (10 atoms): 606 s on 16 vCPUs (AMD EPYC).", "PBEsol single point of a slab, in VASP, 4 runs (10 atoms): 1,529 to 4,437 s each on 16 vCPUs (AMD EPYC, Intel Xeon).", "PBEsol single point of a partly opened cut, in VASP, 18 runs (10 atoms): 880 to 5,340 s each on 16 vCPUs (AMD EPYC, Intel Xeon).", "r²SCAN relaxation of the crystal, in VASP (2 atoms): 424 s on 16 vCPUs (AMD EPYC).", "r²SCAN single point of the closed cell, in VASP (10 atoms): 1,062 s on 16 vCPUs (AMD EPYC).", "r²SCAN single point of a slab, in VASP, 5 runs (10 atoms): 2,101 to 15,540 s each on 16 vCPUs (AMD EPYC).", "r²SCAN single point of a partly opened cut, in VASP (10 atoms): 1,782 s on 16 vCPUs (AMD EPYC).", "RPBE relaxation of the crystal, in VASP (2 atoms): 206 s on 16 vCPUs (AMD EPYC).", "RPBE single point of the closed cell, in VASP (10 atoms): 390 s on 16 vCPUs (AMD EPYC).", "RPBE single point of a slab, in VASP, 4 runs (10 atoms): 1,345 to 3,023 s each on 16 vCPUs (AMD EPYC).", "RPBE single point of a partly opened cut, in VASP, 2 runs (10 atoms): 1,005 to 1,037 s each on 16 vCPUs (Intel Xeon).", "r²SCAN+rVV10 single point of the closed cell, in VASP (10 atoms): 1,118 s on 16 vCPUs (AMD EPYC).", "r²SCAN+rVV10 single point of a slab, in VASP, 5 runs (10 atoms): 1,607 to 15,732 s each on 16 vCPUs (AMD EPYC).", "r²SCAN+rVV10 single point of a partly opened cut, in VASP (10 atoms): 7,743 s on 16 vCPUs (Intel Xeon).", "a search of faces in a wider cell on the learned potential PET-OMat, 8 runs (20 to 40 atoms): 128 to 1,787 s each on 16 vCPUs (AMD EPYC).", "PBEsol relaxation of a slab, in VASP, 6 runs (40 atoms): 17,734 to 26,580 s each on 32 vCPUs (AMD EPYC, Intel Xeon).", "PBEsol phonons and stiffness of the unstrained crystal, in VASP (32 atoms): 10,803 s on 32 vCPUs (Intel Xeon)."]}